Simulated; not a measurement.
{"formula": "SrLaAgTe3", "space_group": "Cmcm", "property": "surface energy and band edges", "of": {"face": "(0 1 1)", "termination": "Ag, with Te at 0.57 Å beneath it as cut"}, "method": {"name": "r²SCAN+rVV10 on a slab, with HSE06 for the band edges that are marked so", "program": "dft", "known_error": "In our tests on ten faces, ionisation energies were on average 0.4 eV off in HSE06 and 0.8 in r²SCAN, and up to 1.1 and 1.7 too low (MgO), and seven faces' affinities 0.3 and 0.4 eV off on average, and up to 0.9 and 1.2; the surface energy is untested."}, "notes": ["The band edges are the crystal's own, and leave out the face's states in the gap.", "The cut isn't flat, but goes round some atoms.", "The cut breaks 4.7 Sr–Te (3.42 Å), 2.3 Ag–Te (2.80 Å) and 2.3 La–Te (3.23 Å) bonds per nm², besides 4.7 Ag–La (3.73 Å) and 2.3 Sr–Te (4.08 Å) contacts, for the two new faces together.", "The slab is bare and stoichiometric. A learned potential (PET-OMat) chose its cut and starting positions, from which r²SCAN+rVV10 relaxed it, with its middle held. A reconstruction may have been missed.", "The remaining notes are on the crystal's structure and ground state.", "r²SCAN+rVV10 puts Cu's and Ag's filled d levels too high, so such a compound's gap is typically 0.6 to 1.1 eV too narrow, and can close.", "With spin–orbit coupling a gap in r²SCAN+rVV10 is usually too narrow, so it needn't be nearer the real one than the gap without."], "structure": {"cell": {"a": 4.508, "b": 14.776, "c": 11.766}, "sites": [["Ag", "4c", 0, 0.4744, 0.25], ["Sr", "4c", 0, 0.7579, 0.25], ["La", "4a", 0, 0, 0], ["Te", "4c", 0, 0.0909, 0.25], ["Te", "8f", 0, 0.3536, 0.0668]], "relaxed_in": "r²SCAN+rVV10", "starting_structure": "a calculated one from the Alexandria database", "slab": {"atoms": 60, "thickness_A": 23.0, "surface_cell": {"a": 4.51, "b": 18.89, "gamma": 90.0}}}, "values": {"surface_energy_J_per_m2": 0.52, "ionisation_energy_eV": 5.56, "electron_affinity_eV": 4.26, "ionisation_energy_hse06_eV": 5.72, "electron_affinity_hse06_eV": 4.17, "gap_at_face_eV": 0.83, "filled_surface_states_above_valence_top_eV": 0.48, "tensile_surface_stress_averaged_over_directions_N_per_m": 0.4, "outer_atoms_move_out_from_slab_middle_A": {"Ag": -0.3}}, "ground_state": {"method": "r²SCAN+rVV10", "program": "dft", "energy_above_hull_meV_per_atom": 15, "magnetic_order": "none"}, "notes_on_the_results": {"notes": ["The values leave out spin–orbit coupling, which takes the crystal's gap from 1.30 to 1.12 eV, and can move both band edges."]}, "run_times": {"this_property": ["The learned potential PET-OMat, first guess at the structure, which DFT may not use (12 atoms): 15 s on 4 vCPUs (AMD EPYC).", "The learned potential PET-OMat, screening and relaxations of candidate slabs, 3 runs (at most 128 atoms): from 33 s (1 face) to 5.1 min (15 faces) on 16 vCPUs (Intel Xeon), summing to 6.8 min.", "r²SCAN+rVV10 relaxation in a fixed cell, 6 runs (cell with vacuum): from 35 s (24 atoms, 8 k-points, 4 steps) to 2.4 min (48 atoms, 8 k-points, 5 steps) on 16 vCPUs (Intel Xeon), summing to 7.3 min.", "r²SCAN+rVV10 single point, 7 runs: from 27 s (12 atoms, 40 k-points) to 1.7 min (24 atoms, 10 k-points, cell with vacuum) on 4 vCPUs (Intel Xeon), summing to 6.9 min.", "r²SCAN+rVV10 single point, 6 runs: from 15 s (24 atoms, 30 k-points) to 1.8 min (60 atoms, 14 k-points, cell with vacuum) on 16 vCPUs (Intel Xeon), summing to 5.2 min.", "r²SCAN+rVV10 single point with band energies, 3 runs (cell with vacuum): from 66 s (36 atoms, 10 k-points, bands at 18 k-points) to 4.0 min (60 atoms, 14 k-points, bands at 13 k-points) on 16 vCPUs (Intel Xeon), summing to 7.7 min.", "r²SCAN+rVV10 single point with band energies, 2 runs (12 atoms, bands at 1 k-point): 20 s (24 k-points) and 26 s (48 k-points) on 4 vCPUs (Intel Xeon).", "HSE06 single point with band energies (12 atoms, 48 k-points, bands at 1 k-point): 29 s on 32 vCPUs (AMD EPYC).", "HSE06 single point, 3 runs (cell with vacuum): from 76 s (24 atoms, 3 k-points) to 3.6 min (36 atoms, 4 k-points) on 16 vCPUs (Intel Xeon), summing to 7.1 min.", "Together these used 9.9 vCPU-hours.", "These runs were for 3 cuts of its faces together."]}}